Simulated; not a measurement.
{"formula": "KCuF3", "space_group": "I4/mcm", "property": "the optical frequencies, with the atoms that move in each", "method": {"name": "lattice dynamics at Γ, starting from the crystal as relaxed in RPBE", "program": "our DFT code", "run_in": "RPBE", "as_run": ["Our DFT code calculated the vibrations at Γ by perturbation theory in RPBE, for the relaxed crystal, in its magnetic order."], "in_general": "The harmonic frequencies at the zone centre of the primitive cell are calculated in the ground state's own method and magnetic order, for a metal or an insulator. They leave out the longitudinal shift, anharmonicity and the rest of the zone, so they can't show that a crystal is stable. Against 15 or more crystals' measurements, r²SCAN's and HSE06's highest frequency was typically 2 or 3% off, more if soft. Our DFT code gives the force constants, or VASP the forces on displaced atoms, from which our own scripts take them. The scripts impose the crystal's symmetry and the acoustic sum rule, and find the modes."}, "notes": ["Our DFT code calculated the vibrations at Γ by perturbation theory in RPBE, for the relaxed crystal, in its magnetic order."], "caution": "Some of these results are doubtful; see the notes after them.", "structure": {"cell": {"a": 6.298, "c": 8.005}, "sites": [["K", "4a", 0, 0, 0.25], ["Cu", "4d", 0, 0.5, 0], ["F", "4b", 0, 0.5, 0.25], ["F", "8h", 0.2135, 0.7135, 0]], "relaxed_in": "RPBE", "starting_structure": "a measured one from the Crystallography Open Database"}, "values": {"lowest_optical_vibration_at_Γ_in_cm⁻¹": 16, "highest_vibration_at_Γ_without_the_longitudinal_shift_in_cm⁻¹": 463}, "notes_on_the_results": {"notes": ["Optical vibrations at Γ in cm⁻¹, each with the element that has the largest share of its kinetic energy: 16 (×2, 98% F), 36 (100% F), 86 (×2, 73% K), 88 (75% K), 90 (×2, 97% K), 103 (×2, 53% Cu), 109 (94% K), 162 (×2, 67% F), 162 (85% F), 170 (94% F), 219 (×2, 70% F), 220 (66% F), 230 (×2, 99% F), 266 (85% Cu), 276 (100% F), 341 (100% F), 407 (86% F), 420 (100% F), 463 (×2, 63% F). In a polar crystal these are the transverse frequencies.", "The lowest frequency is too near zero to tell whether the crystal would distort, since for such a vibration a real one under 20 cm⁻¹ can't be told from an imaginary one.", "Each element's frequency in cm⁻¹, if one of its atoms moved in every primitive cell, all in step, with the other atoms held, as a root mean square over sites and directions: K 89, Cu 231 and F 247. The root mean square of all the frequencies at Γ, with the three acoustic ones as zero, is 221 cm⁻¹."], "on_the_method": {"caveats": ["The lowest frequency is too near zero to tell whether the crystal would distort, since for such a vibration a real one under 20 cm⁻¹ can't be told from an imaginary one."]}}, "run_times": {"this_calculation": ["Our DFT code, RPBE DFPT Γ-point phonons with their ground state (20 atoms, 150 k-points, spin-polarised): 12 min on 16 vCPUs (AMD EPYC).", "Our DFT code, RPBE DFPT Γ-point phonons with their ground state (20 atoms, 490 k-points, spin-polarised): 30 min on 32 vCPUs (Intel Xeon).", "Together these used 19 vCPU-hours."]}}